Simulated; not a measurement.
{"formula": "LaAu5Al2", "space_group": "Immm", "property": "orbital make-up of the electronic states", "method": {"name": "r²SCAN, with Löwdin's projections of the states", "program": "our DFT code", "known_error": "In our tests on 61 crystals, our DFT code and VASP agreed within 0.05 eV on a centre and 1 point on a share nine times in ten, but another choice of orbitals often changes a share by 10 to 60% of itself, and typically moves a centre by 0.1 eV, or by 0.3 for an early metal's d and 0.7 for a metal's p."}, "notes": ["Our DFT code projects the states on free atoms' orbitals, made orthogonal by Löwdin's method, and our own script averages over energy, so counts and shares are approximate.", "A shell's centre is the mean energy of the middle 80% of its filled states, over all its element's atoms, and its marks are the means around their 10% and 90% points. Its count includes its share of the bonds, so a formally empty shell has one too.", "Energies are from the Fermi level, and states are counted down to −12 eV, or −17 for La 5d and Al 3p. A shell may have gaps between its marks, so its centre is a mean and needn't be a level. Weight in a distant band can pull a mark far out, and the centre too.", "Densities of states are of both spins, and are converged to about 5%, except beside narrow peaks and in dips. Those at the Fermi level are averaged over about 0.1 eV, so beside a steep edge they take in its tail.", "The rest of the states lies in shells that aren't named, such as most elements' outer s, or in no orbital, as between the atoms. Most metals' empty p shells aren't projected on, so their neighbours' counts and shares take in part of that weight.", "The d shell of La is wide enough to take in part of the neighbours' states, so its weight in the filled states and at the Fermi level can be too high.", "The f shell of La is empty in the free atom, so its count is mixed in from other states, and its weight in the filled states and at the Fermi level depends much on the projection.", "These states are calculated without spin–orbit coupling, which would split Au 5d."], "values": {"filled_shells": {"La 5d": {"electrons_per_atom": 2.0, "centre_eV": -2.7, "lower_mark_eV": -6.4, "upper_mark_eV": -0.3}, "La 4f": {"electrons_per_atom": 0.2, "centre_eV": -2.07, "lower_mark_eV": -5.5, "upper_mark_eV": -0.2}, "Au 5d": {"electrons_per_atom": 9.6, "centre_eV": -4.92, "lower_mark_eV": -6.5, "upper_mark_eV": -3.3}, "Al 3p": {"electrons_per_atom": 2.4, "centre_eV": -3.6, "lower_mark_eV": -7.1, "upper_mark_eV": -0.5}}, "states_at_the_fermi_level_per_eV_per_atom": 0.36, "mean_states_per_eV_per_atom_in_ranges_from_the_fermi_level": {"−1.5 to 0 eV": 0.42, "−0.3 to 0 eV": 0.37, "0 to 0.3 eV": 0.39, "0 to 1.5 eV": 0.42}, "shares_at_the_fermi_level_percent": {"Al 3p": 32, "La 5d": 21, "Au 5d": 14, "La 4f": 4, "the rest": 29}, "states_at_the_fermi_level_per_eV_per_atom_of_its_element": {"La 5d": 0.62, "La 4f": 0.11, "Au 5d": 0.082, "Al 3p": 0.46}}, "structure": {"cell": {"a": 4.199, "b": 7.142, "c": 10.654}, "sites": [["La", "2a", 0, 0, 0], ["Au", "2d", 0.5, 0, 0.5], ["Au", "8l", 0, 0.202, 0.3603], ["Al", "4j", 0.5, 0, 0.2597]], "relaxed_in": "r²SCAN", "starting_structure": "a calculated one from the Alexandria database"}, "ground_state": {"method": "r²SCAN", "program": "our DFT code", "energy_above_hull_meV_per_atom": 52, "magnetic_order": "none"}, "notes_on_the_results": {"notes": ["Within 1.5 eV of the Fermi level the density of states, per eV and atom and averaged over about 0.1 eV, is highest (0.53) at +1.30 eV. Within 1.5 eV of the Fermi level it is lowest (0.34) at +0.90 eV."]}, "run_times": {"this_property": ["Our DFT code, r²SCAN single point with density of states (8 atoms, 10×10×10 k-mesh, 18×18×18 k-mesh for the density of states): 47 s on 16 vCPUs (AMD EPYC)."]}}